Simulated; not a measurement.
{"formula": "TbCrO4", "space_group": "I4_1/amd", "property": "surface energy and work function", "of": {"face": "(1 0 0)", "termination": "O, with TbCrO2 at 1.30 Å beneath it as cut"}, "method": {"name": "r²SCAN on a slab", "program": "our DFT code", "known_error": "In our r²SCAN tests on four faces of Fe and Ni, work functions were 0.25 to 1.0 eV too low, and Fe's mean surface energy matched measurement; other magnets' are untested."}, "notes": ["The slab was started in the crystal's magnetic order, and no other was tried at the face.", "The surface stress is rough: in our test on one face of a metal, it went from 0.8 to 1.9 N/m with the mesh and the thickness.", "The moments are sizes, for each element's outermost atoms, however deep those lie. Each is within a sphere whose radius is about 0.4 of its atom's shortest bond, so a change in that bond at the face changes the value by that alone.", "The cut breaks 9.0 Tb–O (2.32 Å) bonds per nm², for the two new faces together.", "The slab's atoms weren't shaken in DFT, so any distortion that orders the orbitals at the face may have been missed. In our tests with a U on six faces whose ions have a choice of orbitals, shaking lowered two surface energies, by 12 and 23%.", "The slab is bare and stoichiometric. A learned potential (PET-OMat) chose its cut and starting positions, from which r²SCAN relaxed it. A reconstruction may have been missed, and no other thickness was tried.", "The remaining notes are on the crystal's structure and ground state.", "Tb is calculated as trivalent, with its 4f electrons held in the core, so their moment and levels are left out. Its PAW file is pslibrary's, regenerated with an added f projector that was set by agreement with VASP.", "Without a U, r²SCAN can turn an insulating oxide or halide with moments into a metal.", "r²SCAN can give a metal moments that are too large, or that the real one lacks, and can choose the wrong order."], "caution": "Some of these results are doubtful; see the notes after them.", "structure": {"origin_choice": 2, "cell": {"a": 7.136, "c": 6.251}, "sites": [["Tb", "4a", 0, 0.75, 0.125], ["Cr", "4b", 0, 0.25, 0.375], ["O", "16h", 0, 0.0682, 0.201]], "relaxed_in": "r²SCAN", "starting_structure": "a measured one from the Crystallography Open Database", "slab": {"atoms": 72, "thickness_A": 10.7, "surface_cell": {"a": 6.25, "b": 14.27, "gamma": 90.0}}}, "values": {"surface_energy_J_per_m2": 0.6, "work_function_eV": 5.14, "tensile_surface_stress_averaged_over_directions_N_per_m": 1.3, "outer_atoms_move_out_from_slab_middle_A": {"O": -0.02}, "moment_within_spheres_of_topmost_atoms_μB": {"Cr": 0.64}, "their_moment_within_spheres_in_the_crystal_μB": {"Cr": 0.77}}, "ground_state": {"method": "r²SCAN", "program": "our DFT code", "energy_above_hull_meV_per_atom": 0, "magnetic_order_without_4f_moments": "ferromagnetic", "kind_of_order_is_decided_in_this_method": false}, "notes_on_the_results": {"notes": ["In r²SCAN+U (U = 1 eV on Cr) the crystal has a gap of 0.39 eV. Here it's relaxed and cut without the U, which our slabs keep only for closed shells, or for magnets with a clear gap. The slab's d or f electrons may still have settled in other orbitals than the crystal's, which isn't checked directly.", "The remaining notes are on the crystal's structure and ground state.", "The magnetic order is undecided, since the lowest states are too close to rank with confidence.", "A distortion to a lower symmetry strains the crystal by up to 1.0% and shifts atoms by up to 0.07 Å, which is averaged out in the structure that is given."]}, "run_times": {"this_property": ["The learned potential PET-OMat, first guess at the structure, which DFT may not use (24 atoms): 7 s on 4 vCPUs (AMD EPYC).", "The learned potential PET-OMat, screening and relaxations of candidate slabs, 4 runs: from 1.9 min (at most 96 atoms, 1 face) to 9.9 min (at most 96 atoms, 9 faces) on 16 vCPUs (AMD EPYC), summing to 25 min.", "Our DFT code, r²SCAN relaxation in a fixed cell, 4 runs (spin-polarised, cell with vacuum): from 2.7 min (48 atoms, 49 k-points, 10 steps) to 7.4 min (72 atoms, 28 k-points, 9 steps) on 16 vCPUs (AMD EPYC), summing to 19 min.", "Our DFT code, r²SCAN single point, 7 runs (spin-polarised): from 84 s (24 atoms, 700 k-points) to 5.3 min (72 atoms, 50 k-points, cell with vacuum) on 16 vCPUs (AMD EPYC), summing to 19 min.", "Together these used 17 vCPU-hours.", "These runs were for 4 cuts of its faces together."]}}